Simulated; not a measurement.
{"formula": "La2Pt3GaSn4", "space_group": "P-4m2", "property": "Bader charges", "method": {"name": "r²SCAN, with Bader's analysis of the density", "program": "our DFT code", "known_error": "In our tests on over 100 crystals, our DFT code's and VASP's mean charges of an element differed by 0.01 e in the median, and by about 0.3 e at most, in perchlorates, where our DFT code's match a calculation with all the electrons."}, "notes": ["Sites are numbered by element in the order of the structure's list, and are given only where an element's atoms differ by 0.05 e or more.", "A Bader charge is not an oxidation state: in a salt it's usually smaller, and in an alloy it also counts how the atoms share the space.", "Our own script averages the atoms' charges, and gives any maximum of the density on a bond between two like atoms of a non-metal or metalloid to those atoms.", "Electrons between the atoms, as in an electride, count as an atom's unless the density has a maximum there.", "The values leave out spin–orbit coupling.", "The remaining notes are on the crystal's structure and ground state.", "r²SCAN puts grey tin, the reference for Sn, about 0.1 eV per atom too far below white tin, the metal (against the real difference in Mehl et al., arXiv:2010.07168). So a metal's formation energy can be about 0.1 eV too high for each Sn atom, as our fit to measured intermetallics also finds, with a wide scatter. That changes its energy above the hull only where elemental Sn is a competing phase."], "values": {"mean_charges_e": {"La": 1.6, "Pt": -1.45, "Ga": -0.19, "Sn": 0.34}, "charges_of_unlike_sites_e": {"Pt1": -1.34, "Pt2": -1.51, "Sn1": 0.51, "Sn2": 0.51, "Sn3": 0.16}, "mean_basin_volumes_Å3": {"La": 23.4, "Pt": 26.5, "Ga": 19.4, "Sn": 21.0}}, "structure": {"cell": {"a": 4.625, "c": 10.749}, "sites": [["La", "2g", 0, 0.5, 0.2436], ["Pt", "1a", 0, 0, 0], ["Pt", "2g", 0, 0.5, 0.6249], ["Ga", "1b", 0.5, 0.5, 0], ["Sn", "1c", 0.5, 0.5, 0.5], ["Sn", "1d", 0, 0, 0.5], ["Sn", "2g", 0, 0.5, 0.867]], "relaxed_in": "r²SCAN", "starting_structure": "a calculated one from the Alexandria database"}, "ground_state": {"method": "r²SCAN", "program": "our DFT code", "energy_above_hull_meV_per_atom": 48, "magnetic_order": "none"}, "run_times": {"this_property": ["Our DFT code, r²SCAN single point with Bader charges (10 atoms, 384 k-points): 43 s on 4 vCPUs (AMD EPYC)."]}}